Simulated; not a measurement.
{"step": "SiH2Cl2* → SiH2Cl* + Cl*", "covered_by": "F*, 21 in the cell, or 15.4 a nm²", "face": "C54-TiSi₂(111)", "about": "Part of a network of reactions for the thermal atomic layer deposition of TiSi2 on itself. The slab was cut from the crystal at rev-vdW-DF2's lattice (a = 4.805, b = 8.267, c = 8.541 Å), and is 6.9 Å thick, with its lowest 42% of atoms held and Si outermost. In rev-vdW-DF2 it had the lowest surface energy of 26 endings of 9 low-index faces that aren't polar, each in its smallest cell, at chemical potentials midway between those of the film's equilibria with its two neighbouring solids. In rev-vdW-DF2's tests of this slab with Cl, CO and an adatom, a finer k-mesh than the energies' moved an energy of adsorption by up to 0.01 eV (1.1%), a wider cell (where the site was the same) by 0.006 eV (0.5%), and more held layers by 0.04 eV (3.5%), where the percentages are of those energies' mean size. The film is taken to be this form of the crystal, though it may grow in another, or be amorphous.", "method": "Plane-wave PAW DFT in our DFT code. rev-vdW-DF2 made the structures and vibrations, from starts that learned potentials proposed, and r²SCAN+rVV10, optB88-vdW and RPBE are single points on those structures. optB88-vdW is close kin to rev-vdW-DF2, so their agreement shows little. RPBE has no dispersion, so it binds large fragments too weakly, to the slab and to each other. A star marks what is adsorbed. Energies are electronic, with no zero-point energy unless they say so. PET-MAD ran with D3 dispersion. The slab is Ti24Si48, with its lowest 30 atoms held, in a cell of 1.36 nm² by 25 Å, with a dipole correction. Its k-mesh is 2×2 shifted for structures and 3×3 for energies, which are extrapolated from a Gaussian smearing of 0.2 eV. Each energy had a search for lower electronic states. rev-vdW-DF2's also tested for a magnet, and the other methods have spin only where it found one. In a bond or a structure the slab's atoms are marked (s) and the layer's (l), and z is from the slab's highest atom under the layer alone. Atoms count as bonded within 1.22 times the sum of their covalent radii plus 0.1 Å, and hollows of different stacking aren't told apart. Wavenumbers are with the slab held still, so by the reduced mass the stretch of a bond to one of its atoms is too low, by up to about half where that atom is much the lighter. The layer is held still too, so the stretch of a heavy atom's bond to one of its light atoms can be several times too low. The layer's copies are spectators, and whatever the equation names is added to them. Every structure has that same count, which stay whole on the slab but are arranged anew, and its energy is taken against the layer alone, as its own search arranged it, which needn't be the lowest way. What is added can squeeze the spectators into the rest of a small cell, which can cost more than on a wide face at this coverage. Only a metal atom that is added, bare or in a complex, may bond to spectators, and not if one of its ligands is their like. Any other bond to one counts as another species, and so as another step. Whether such a layer would form, or last at a process's temperature, isn't tested here. Each reactant and product is at its lowest found, in a cell of its own with the whole layer. But SiH2Cl2* was sought by landing the free molecule, so a lower form may lie behind a barrier. A path may pass through such a form, and the values still count from the given one.", "the_layer_alone_in_rev-vdW-DF2": {"copies_by_their_bonds": {"F to 1 Si and 1 Ti": 11, "F to 1 Si": 9, "F to 2 Ti": 1}, "it_rebuilds_the_face": "It moves atoms of the slab by up to about 1.7 Å."}, "search": "The learned potential PET-MAD began 18 scans and 40 guesses with the bonds half made, tried tops in 112 further arrangements of the spectators, and refined the lowest. DFT tried 1 of its lowest paths, and a lower one may exist. Moves between sites, of the spectators too, are taken to be faster than the step.", "known_errors": ["Against 15 barriers of small molecules on Ru, Rh, Ir and NiAl, derived from measurements (three are those of functionals that match molecular beams, one of them RPBE), the mean absolute error was 0.41 eV (46% of the mean size) in rev-vdW-DF2, 0.50 (55%) in r²SCAN+rVV10, 0.35 (39%) in optB88-vdW and 0.16 (18%) in RPBE. On average rev-vdW-DF2 put the 7 from the gas 0.56 eV (77%) too low, the 5 splittings on the surface 0.29 eV (31%) too low and the 3 recombinations 0.28 eV (22%) too high. In rev-vdW-DF2, 29 differences between them of over 0.2 eV (0.87 on average) were 58% off, and 86% had the right sign. So rev-vdW-DF2 missed our pass mark (0.2 eV and 25%, with differences under 50% off and 85% right in sign). RPBE met it. Trends between faces are barely tested. No measured case had a halogen, a precursor or a large ligand, or was on Mo or a silicide.", "That check is of clean faces. Among spectators only two values were checked, water's binding among O on Ru and CO's barrier to burning among O on Rh (with 0.44 of a layer, against the measured 0.5), and the mean absolute error was 0.18 eV (20% of the mean size) in rev-vdW-DF2, 0.33 (37%) in r²SCAN+rVV10, 0.18 (21%) in optB88-vdW and 0.27 (30%) in RPBE. These are too few for a pass.", "A lower arrangement may exist. A fragment that is no step's reactant has seldom had such a start.", "Of 161 random states and tops on covered faces, a search twice as long from another seed found one lower by over 0.1 eV for 29 (18%), by 1.12 eV at most, and only a higher one for 25. It found one for 1 of the 2 that had none.", "In 14 random cases with no spin in the narrower cells, VASP's r²SCAN+rVV10 gave the saddles' heights over their two ends within 0.008 eV of this program's on average (1.0% of their mean size), and 0.04 eV at worst."], "outcome": "The top is a saddle that was converged on DFT's forces, with a negative curvature along its mode. DFT relaxations from its two sides gave the structures before and after it. Those could stop at 0.05 eV/Å, so either may be a shelf and no true minimum.", "top_above_the_reactants_eV": {"covered": {"rev-vdW-DF2": 1.59, "r²SCAN+rVV10": 1.61, "RPBE": 2.76}}, "top_above_the_free_molecule_eV": {"covered": {"rev-vdW-DF2": 1.24, "r²SCAN+rVV10": 1.22, "optB88-vdW": 1.16, "RPBE": 2.95, "range": "1.79 eV, 109% of their mean size (0.08 eV without RPBE)", "signs": "agree"}}, "top_above_the_products_eV": {"covered": {"r²SCAN+rVV10": 1.81, "optB88-vdW": 1.75, "RPBE": 3.06}}, "reaction_energy_eV": {"covered": {"r²SCAN+rVV10": -0.21, "optB88-vdW": -0.09, "RPBE": -0.3, "signs": "agree"}, "clean": {"rev-vdW-DF2": -0.31, "r²SCAN+rVV10": -0.25, "optB88-vdW": -0.33, "RPBE": -0.28}}, "rates": {"about": "By transition-state theory, at kT/h over the highest in free energy of the top and the two sides, with no tunnelling, diffusion or count of equivalent paths. Where two fragments meet, a constant is per site, and is to be multiplied by both coverages. The adsorbate's atoms vibrate harmonically on a rigid slab, with imaginary modes and those under 50 cm⁻¹ raised to that, which understates the entropy of what is loosely bound. They leave out the layer's own vibrations and the entropy of its arrangements.", "°C": [200, 300, 400], "forward": {"rev-vdW-DF2_zero_point_change_to_the_top_eV": -0.02, "rev-vdW-DF2_prefactor_over_the_top_at_300_°C_per_s": "1.4e+11", "log10_rate_constant_per_s": {"rev-vdW-DF2": [-5.6, -2.7, -0.6], "r²SCAN+rVV10": [-5.8, -2.8, -0.8], "optB88-vdW": [-6.3, -3.3, -1.1], "RPBE": [-18.1, -13.0, -9.4], "range": [12.5, 10.3, 8.8], "range_without_RPBE": [0.7, 0.6, 0.5]}}, "backward": {"rev-vdW-DF2_zero_point_change_to_the_top_eV": -0.02, "rev-vdW-DF2_prefactor_over_the_top_at_300_°C_per_s": "1.5e+12", "log10_rate_constant_per_s": {"rev-vdW-DF2": [-5.4, -2.3, -0.1], "r²SCAN+rVV10": [-7.0, -3.6, -1.3], "optB88-vdW": [-6.3, -3.1, -0.8], "RPBE": [-20.3, -14.6, -10.6], "range": [14.9, 12.3, 10.5], "range_without_RPBE": [1.6, 1.3, 1.2]}}, "from_the_gas": {"about": "Of an ideal gas that is trapped at every collision, and then either leaves or takes this step, on 15 sites a nm². It assumes a free way to where the path begins, which may be a ready hole in the layer, so the real chance may be orders of magnitude lower.", "collisions_per_site_and_s_at_10_Pa": [8000.0, 7300.0, 6700.0], "log10_chance_per_collision_if_the_way_in_is_free": {"rev-vdW-DF2": [-18.2, -15.7, -13.9], "r²SCAN+rVV10": [-18.0, -15.5, -13.8], "optB88-vdW": [-17.4, -15.0, -13.3], "RPBE": [-36.4, -30.8, -26.7], "range": [19.0, 15.8, 13.4], "range_without_RPBE": [0.8, 0.7, 0.6]}}}, "in_rev-vdW-DF2": {"apart": {"SiH2Cl2*": "it lies clear of the slab", "Cl*": "Cl to 1 Si", "SiH2Cl*": "Si to 1 Si"}, "along_the_path": {"before": {"eV_against_the_top_on_the_structures_mesh": -1.59, "parting_Cl1–Si2_Å": 2.06, "bonded": "it lies clear of the slab"}, "top": {"eV_against_the_top_on_the_structures_mesh": 0.0, "parting_Cl1–Si2_Å": 2.61, "bonded": "Cl to 2 Ti"}, "after": {"eV_against_the_top_on_the_structures_mesh": -0.56, "parting_Cl1–Si2_Å": 3.52, "bonded": "Cl to 2 Ti; Si to 1 Si"}}, "at_the_top": {"bonds_to_the_slab_Å": {"Cl1–Ti(s)": [2.51, 2.77]}, "own_bonds_Å": {"Cl1–Si2": 2.61, "Si2–H3": 1.49, "Si2–H4": 1.47, "Si2–Cl5": 2.05}, "bader_charge_e": -0.17, "bader_charges_e": {"Cl1": -0.59, "Si2": 2.31, "H3": -0.59, "H4": -0.59, "Cl5": -0.7}, "work_function_eV": {"the_layer_alone": 6.02, "with_it": 5.76}, "wavenumbers_cm-1": "153i 63 98 112 133 152 189 216 436 526 696 774 910 2154 2253", "to_the_nearest_spectators_Å": ["Cl1–F(l) 2.66", "Si2–F(l) 2.67", "Cl1–F(l) 2.80"], "structure_Å": "Cl1 0.00 0.00 -0.59; Si2 1.26 1.55 1.09; H3 2.13 2.75 1.06; H4 1.89 0.34 1.65; Cl5 -0.34 1.95 2.32; Ti(s) -0.42 0.44 -3.02; Ti(s) 2.36 -0.30 -2.01; F(l) 2.21 -1.37 0.00; F(l) 3.40 0.67 -0.23; F(l) -2.75 0.16 -0.09"}}, "notes": ["SiH2Cl2* is bound differently on the clean face (Si to 2 Si and 1 Ti; H to 1 Si and 1 Ti), so the two faces' values are of unlike states.", "The clean face's top is no saddle.", "The two faces' tops are bound in unlike ways, so their difference includes a change of path.", "In RPBE the reactant lies above the free molecule at this structure, so barriers and rates from that state mean little there."], "doubts": ["Some of these results are doubtful; see the notes after them."], "notes_on_the_results": {"doubts": ["SiH2Cl2*, with the layer, moves an atom of the slab by about 2.08 Å, so it doesn't simply lie on the face as that was cut.", "In rev-vdW-DF2 2 of 5 starts of SiH2Cl2* on the clean face didn't stay as they were. The lowest of those became SiHCl2* + H*, 0.19 eV below the given state, which may be short-lived.", "Cl*, with the layer, moves an atom of the slab by about 2.15 Å, so it doesn't simply lie on the face as that was cut.", "SiH2Cl*, with the layer, moves an atom of the slab by about 2.26 Å, so it doesn't simply lie on the face as that was cut.", "In rev-vdW-DF2 1 of 4 starts of SiH2Cl* didn't stay as they were. The lowest of those moved an atom of the surface by 2.7 Å, 0.08 eV above the given state.", "The top, with the layer, moves an atom of the slab by about 1.99 Å, so it doesn't simply lie on the face as that was cut.", "The top is taken against the reactant's rearranged layer too."]}, "run_times": ["a search for a fragment's layers with the learned potential PET-MAD (102 atoms): 4,499 s on 16 vCPUs (AMD EPYC).", "anneals by molecular dynamics, and relaxations with a learned potential, and not DFT (93 atoms): 82 s on one shared H100.", "relaxations with a learned potential, and not DFT (93 atoms): 4 s on one shared H100.", "rev-vdW-DF2 relaxation of a slab in our DFT code, 5 runs (93 atoms): 66 to 110 s each on 16 vCPUs (AMD EPYC).", "rev-vdW-DF2 single point on a slab in our DFT code, with a search for lower electronic states, 6 runs (93 to 98 atoms): 66 to 268 s each on 16 vCPUs (AMD EPYC, Intel Xeon).", "a search for a fragment's poses with the learned potential PET-MAD (77 atoms): 497 s on 16 vCPUs (AMD EPYC).", "a search for a step's saddles with the learned potential PET-MAD, 2 runs (77 to 98 atoms): 1,025 to 2,577 s each on 16 vCPUs (AMD EPYC, Intel Xeon).", "a search for a fragment's poses among spectators with the learned potential PET-MAD (98 atoms): 1,515 s on 16 vCPUs (Intel Xeon).", "rev-vdW-DF2 search for a saddle and its ends in our DFT code, with the learned potential PET-MAD choosing the steps (98 atoms): 1,250 s on 16 vCPUs (Intel Xeon).", "r²SCAN+rVV10 single point on a slab in our DFT code, with a search for lower electronic states, 3 runs (93 to 98 atoms): 183 to 376 s each on 16 vCPUs (AMD EPYC, Intel Xeon).", "optB88-vdW single point on a slab in our DFT code, with a search for lower electronic states, 3 runs (93 to 98 atoms): 45 to 91 s each on 16 vCPUs (AMD EPYC, Intel Xeon).", "RPBE single point on a slab in our DFT code, with a search for lower electronic states, 3 runs (93 to 98 atoms): 44 to 82 s each on 16 vCPUs (AMD EPYC, Intel Xeon).", "rev-vdW-DF2 force constants of an adsorbate by finite differences in our DFT code (98 atoms): 403 s on 16 vCPUs (AMD EPYC)."]}